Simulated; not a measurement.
{"formula": "KThP3O10", "space_group": "P2_12_12_1", "property": "spin–orbit splittings at the band edges", "method": {"name": "r²SCAN with spin–orbit coupling", "program": "dft", "known_error": "In our tests on 11 semiconductors with no atom heavier than tellurium, r²SCAN's split-off energies were typically 5% under the measured ones (in Carrier and Wei, arXiv:cond-mat/0403409), while its gaps are usually too narrow, and its spin splittings have had only one test against measurement (Sakano et al., arXiv:1205.3005)."}, "notes": ["The bands, and so the gap, were made self-consistent with spin–orbit coupling, with no atom moved.", "Coordinates of k are in the reciprocal axes of the conventional cell.", "The remaining notes are on the crystal's structure and ground state.", "The gap in r²SCAN is typically 20 to 30% too narrow, by our tests.", "With spin–orbit coupling a gap in r²SCAN is usually too narrow, so it needn't be nearer the real one than the gap without."], "caution": "The crystal's structure or ground state is in some doubt; see the notes after the results.", "structure": {"cell": {"a": 8.25, "b": 10.064, "c": 10.21}, "sites": [["K", "4a", 0.1576, 0.0142, 0.0806], ["Th", "4a", 0.1119, 0.4973, 0.0982], ["P", "4a", 0.0239, 0.6214, 0.759], ["P", "4a", 0.2003, 0.2675, 0.3738], ["P", "4a", 0.2284, 0.7487, 0.3663], ["O", "4a", 0.0113, 0.5336, 0.8775], ["O", "4a", 0.0927, 0.5583, 0.638], ["O", "4a", 0.1022, 0.3667, 0.295], ["O", "4a", 0.1222, 0.8631, 0.408], ["O", "4a", 0.1314, 0.1287, 0.3759], ["O", "4a", 0.1289, 0.7501, 0.795], ["O", "4a", 0.1492, 0.1807, 0.7618], ["O", "4a", 0.1468, 0.6403, 0.2889], ["O", "4a", 0.1714, 0.2995, 0.9809], ["O", "4a", 0.2448, 0.3192, 0.5087]], "relaxed_in": "r²SCAN", "starting_structure": "a calculated one from the Materials Project"}, "values": {"r²SCAN_gap_without_the_coupling_eV": 5.8, "r²SCAN_gap_with_the_coupling_eV": 5.69, "valence_top_at": "near k = (0.33, 0, 0)", "conduction_bottom_at": "near k = (0, 0.33, 0.33)", "valence_spin_splitting_meV": 3, "conduction_spin_splitting_meV": 6}, "ground_state": {"method": "r²SCAN", "program": "dft", "energy_above_hull_meV_per_atom": 0, "magnetic_order": "none"}, "notes_on_the_results": {"notes": ["Without the coupling, neither edge is a threefold level that lies clear of the other bands, so no split-off energy is given.", "Spins at the valence edge: the band's two branches lie 3.1 meV apart. The edge lies 0.127 Å⁻¹ from the zone-boundary point k = (0.5, 0, 0), where time reversal makes them meet, and 4.0 meV higher than the band there. That is more than the splitting, so the edge has been moved by something else, and no linear coefficient describes it. Close to that point the band's branches part by 2αk, with α of 0.06 eV Å along [1 0 0] and next to nothing across it, which doesn't count as the edge's.", "Spins at the conduction edge: the band's two branches lie 5.9 meV apart. The edge lies 0.146 Å⁻¹ from the zone-boundary point k = (0, 0.5, 0.5), where time reversal makes them meet, and 5.3 meV lower than the band there. At that point the level is fourfold, or nearly, so no one linear coefficient describes it.", "The remaining notes are on the crystal's structure and ground state.", "The ground state's band edges weren't searched for again with spin–orbit coupling, so its gap with that may be too wide."]}, "run_times": {"this_property": ["r²SCAN+SOC single point with band energies (60 atoms, 3×3×3 k-mesh, with a search for the band edges over many further k-points): 10 min on 16 vCPUs (Intel Xeon)."]}}